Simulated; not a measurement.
{"formula": "VS2Cl2", "space_group": "C2/m", "property": "electric field gradients and quadrupole couplings", "method": {"name": "r²SCAN+rVV10", "program": "dft", "known_error": "In our tests on 74 crystals, none a known magnet or with a U, 83 quadrupole couplings lay typically 10% from the measured ones, but small ones can be far off, and in four salts with nearly degenerate d orbitals Fe's Mössbauer splittings were mostly 1.6 to 3 times too large."}, "notes": ["The gradients are for atoms at rest. Vzz is the tensor's principal value of largest size. A coupling is the size of eQVzz/h, for the isotope's tabulated quadrupole moment Q (Stone, IAEA, INDC(NDS)-0833, 2021). A site's number counts its element's sites in the structure's order.", "The gradients are those of the magnetic state, whose order, uneven filling of the orbitals or slight distortion can give a site a gradient or an asymmetry that the structure's symmetry forbids. Where it makes a site's atoms differ, the largest is given. An NQR line leaves out the hyperfine field of that order, which would split it.", "The remaining notes are on the crystal's structure and ground state.", "Without a U, the gap in r²SCAN+rVV10 of a compound with moments on an open d shell can be several times too narrow.", "r²SCAN+rVV10 can choose the wrong magnetic order, or give one to a crystal that really has none."], "caution": "Some of these results are doubtful; see the notes after them.", "values": {"sites": {"V": {"Vzz_1e21_V_per_m2": 5.59, "asymmetry": 0.06, "isotope": "51V", "quadrupole_coupling_size_MHz": 7.03, "highest_NQR_line_MHz": 1.51}, "S1": {"Vzz_1e21_V_per_m2": 15.4, "asymmetry": 0.05, "isotope": "33S", "quadrupole_coupling_size_MHz": 25.8, "highest_NQR_line_MHz": 12.9}, "S2": {"Vzz_1e21_V_per_m2": 16.6, "asymmetry": 0.04, "isotope": "33S", "quadrupole_coupling_size_MHz": 27.9, "highest_NQR_line_MHz": 13.9}, "Cl": {"Vzz_1e21_V_per_m2": -12.5, "asymmetry": 0.84, "Vzz_axis": "at 88° to its shortest bond (to V)", "isotope": "35Cl", "quadrupole_coupling_size_MHz": 24.7, "highest_NQR_line_MHz": 13.7}}}, "structure": {"cell": {"a": 6.129, "b": 11.048, "c": 6.548, "beta": 112.01}, "sites": [["V", "4g", 0, 0.1394, 0], ["S", "4i", 0.1368, 0, 0.3103], ["S", "4i", 0.327, 0, 0.1236], ["Cl", "8j", 0.2229, 0.2116, 0.7694]], "relaxed_in": "r²SCAN+rVV10", "starting_structure": "a calculated one from the Alexandria database"}, "ground_state": {"method": "r²SCAN+rVV10", "program": "dft", "energy_above_hull_meV_per_atom": 39, "magnetic_order": "antiferromagnetic"}, "notes_on_the_results": {"notes": ["By Löwdin's projections, Cl's p orbital along the axis of Vzz holds 1.94 electrons, and the two across it 1.74 each on average. These counts move charge from anions to cations, so they compare only between sites with like neighbours, and to about 0.03 electron. In our tests such counts followed large changes of a gradient, but not always those of about 10%.", "Where the asymmetry is near 1, Vzz's sign and axis say little."]}, "run_times": {"this_property": ["r²SCAN+rVV10 single point with electric field gradients (20 atoms, 90 k-points, spin-polarised): 43 s on 16 vCPUs (Intel Xeon).", "r²SCAN+rVV10 single point (20 atoms, 90 k-points, spin-polarised): 36 s on 16 vCPUs (Intel Xeon).", "Together these used 21 vCPU-minutes."]}}